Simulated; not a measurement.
{"formula": "CdZn3Se4", "space_group": "P-4m2", "property": "point defect", "of": {"defect": "interstitial H"}, "method": {"name": "r²SCAN+rVV10 supercell at one k-point, searched from several starting structures in PBEsol, corrected for its size, and set against HSE06's band edges", "program": "VASP 6.6.1, with our DFT code for the band edges and the permittivity, and pydefect 0.10.1 for the correction", "known_error": "Hydrogen's levels were 0.07 eV from measured ones on average in eight semiconductors; formation energies were 0.5 eV off for Schottky and Frenkel pairs, nearly all in halides, and a like calculation of neutral oxygen vacancies was 0.8 eV off."}, "notes": ["Charges from +1 to −1 were calculated, in a supercell of 64 atoms whose images lie 11.5 Å apart. There, at one mean-value k-point, away from Γ, VASP relaxed twelve defect structures with PBEsol, and then, with r²SCAN+rVV10, the best at each charge that the defect held. A relaxation stops, often at its first step in the second functional, once it is predicted to gain under 4 meV more in the first or 8 meV in the second, and that gain is counted. One that runs out of steps may have up to 50 meV left. The size correction (after Kumagai and Oba) uses a static permittivity of 9.5 to 9.6 by axis.", "H₂ is taken as no richer than at 1000 K and 1 bar, and all else is at 0 K.", "Only its likeliest places were calculated, so a lower one may have been missed. Only the nearest neighbours are listed, so longer bonds may be left out.", "The remaining notes are on the crystal's structure and ground state.", "The gap in r²SCAN+rVV10 is typically 20 to 30% too narrow, by our tests."], "values": {"host_band_gap_eV": 2.11, "stable_charges": [1, -1], "transition_levels": [{"charges": "+1/-1", "above_valence_band_eV": 1.51, "below_conduction_band_eV": 0.59}], "formation_energy_with_fermi_level_at_valence_band_top_eV": {"+1": 0.88, "0": 2.87, "-1": 3.91}, "formation_energy_with_fermi_level_in_mid_gap_eV": 1.93, "growth_for_these_energies": {"favours_the_defect": "most", "chemical_potentials_from_elements_at_0_K_eV": {"H": -0.71}, "in_equilibrium_with": ["H₂ gas at 1000 K and 1 bar"]}, "capture_of_a_carrier": {"charge_before": 0, "captures": "electron", "zero_phonon_line_eV": 1.07, "relaxation_energy_eV": 0.8, "mean_phonon_energy_meV": 37, "huang_rhys_factor": 21.8, "classical_barrier_to_nonradiative_capture_eV": 0.02, "emission_peak_if_radiative_eV": null, "emission_width_at_300_K_eV": null}}, "structure": {"cell": {"a": 4.051, "c": 11.604}, "sites": [["Cd", "1a", 0, 0, 0], ["Zn", "1d", 0, 0, 0.5], ["Zn", "2f", 0.5, 0.5, 0.2616], ["Se", "2g", 0, 0.5, 0.1432], ["Se", "2g", 0, 0.5, 0.6192]], "relaxed_in": "r²SCAN+rVV10", "starting_structure": "a calculated one from the Alexandria database"}, "ground_state": {"method": "r²SCAN+rVV10", "program": "our DFT code", "energy_above_hull_meV_per_atom": 10, "magnetic_order": "none"}, "notes_on_the_results": {"notes": ["Aligned by the mean electrostatic potential, HSE06's valence-band top lies 0.31 eV below r²SCAN+rVV10's, and its conduction-band bottom 0.26 eV above r²SCAN+rVV10's, whose gap is 1.54 eV with the supercell's settings. Unless it is said below, a deep level stays put while those edges move, so its depth changes by that edge's shift.", "The level (+1/−1) takes more than one electron at once (negative U), and there the charge 0 lies 0.47 eV higher.", "At a charge of +1, it has 1 Se at 1.49 Å. At a charge of −1, it has 2 Zn at 1.70 to 1.76 Å.", "At a charge of 0 the defect can capture an electron from the conduction-band bottom, which frees 1.07 eV. The atoms then move, by 5.7 amu^½ Å in mass-weighted distance, and give 0.80 eV to phonons, so the emission peaks at 0.27 eV. Of that relaxation, 0.09 eV is the correction for the cell's size, mostly for the ions' polarisation beyond it. The motion and its forces are only those within the cell. By the forces that set off that motion, the phonons' mean energy is 37 meV, and so the Huang–Rhys factor is 22. That makes the band 0.40 eV wide at half its height in the cold, and 0.52 eV at 300 K. The two states' parabolas cross 0.02 eV up, which is the classical barrier to capture without light. Any error in HSE06's gap passes into these energies. This capture is at the level (0/−1), 1.04 eV above the valence-band top and 1.07 eV below the conduction-band bottom. That isn't among the levels above, since the state at a charge of 0 misses being stable by 0.47 eV where it comes nearest. In that state, with one unpaired electron and 62% of the atoms' spin on one H and one Se, it has 2 Zn at 1.98 Å. Stiff modes rule the phonons' mean energy, so the Huang–Rhys factor is a lower bound. By these energies so much of what the capture frees goes to phonons that it would hardly give light, so its peak and width are only for information. In our tests in GaN, this method's emission peaks were 0.15 to 0.9 eV too low."]}, "run_times": {"this_property": ["Our DFT code, r²SCAN single point, 2 runs (8 atoms): 9 s (50 k-points) and 14 s (196 k-points) on 4 vCPUs (AMD EPYC).", "Our DFT code, r²SCAN single point with band energies, 3 runs (8 atoms): from 7 s (50 k-points, bands at 3 k-points) to 16 s (50 k-points, bands at 58 k-points) on 4 vCPUs (AMD EPYC), summing to 33 s.", "Our DFT code, HSE06 single point (8 atoms, 50 k-points): 25 s on 16 vCPUs (AMD EPYC).", "Our DFT code, r²SCAN DFPT Γ-point phonons, permittivity and Born charges with their ground state (8 atoms, 100 k-points, 324-point k-mesh for the density and further k-points of its own for the field's response): 54 s on 16 vCPUs (AMD EPYC).", "pydefect, finite-size charge corrections, 14 runs: 2 to 3 s each on 4 vCPUs (AMD EPYC), summing to 36 s.", "Its runs, timed or not, include those on the perfect crystal, and any on an element, but not those behind its hull of competing phases."]}}